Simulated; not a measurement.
{"formula": "Ba2TaO4", "space_group": "I4/mmm", "property": "electric field gradients and quadrupole couplings", "method": {"name": "r²SCAN+rVV10", "program": "dft", "known_error": "In our tests on 74 crystals, 83 quadrupole couplings of various elements lay typically 10% from the measured ones, and within 25% four times in five, though small ones can be far off."}, "notes": ["The gradients are for atoms at rest. Vzz is the tensor's principal value of largest size. A coupling is the size of eQVzz/h, for the isotope's tabulated quadrupole moment Q (Stone, IAEA, INDC(NDS)-0833, 2021). A site's number counts its element's sites in the structure's order.", "Spin–orbit coupling is left out, which can move the gradients at and beside Ta. In our tests it moved some heavy elements' by next to nothing, and Bi's in Bi₂Se₃ by over half."], "caution": "Some of these results are doubtful; see the notes after them.", "values": {"sites": {"Ba": {"Vzz_1e21_V_per_m2": 7.36, "asymmetry": 0.0, "isotope": "137Ba", "quadrupole_coupling_size_MHz": 42.0, "highest_NQR_line_MHz": 21.0}, "Ta": {"Vzz_1e21_V_per_m2": -15.1, "asymmetry": 0.0, "isotope": "181Ta", "quadrupole_coupling_size_MHz": 1154, "highest_NQR_line_MHz": 247}, "O1": {"Vzz_1e21_V_per_m2": -0.96, "asymmetry": 0.54, "Vzz_axis": "along c", "isotope": "17O", "quadrupole_coupling_size_MHz": 0.597, "highest_NQR_line_MHz": 0.17}, "O2": {"Vzz_1e21_V_per_m2": -2.0, "asymmetry": 0.0, "Vzz_axis": "along c (towards a neighbouring Ta)", "isotope": "17O", "quadrupole_coupling_size_MHz": 1.24, "highest_NQR_line_MHz": 0.371}}}, "structure": {"cell": {"a": 3.98, "c": 18.932}, "sites": [["Ba", "4e", 0, 0, 0.3816], ["Ta", "2a", 0, 0, 0], ["O", "4c", 0, 0.5, 0], ["O", "4e", 0, 0, 0.1039]], "relaxed_in": "r²SCAN+rVV10", "starting_structure": "a calculated one from the Alexandria database"}, "ground_state": {"method": "r²SCAN+rVV10", "program": "dft", "energy_above_hull_meV_per_atom": 91, "magnetic_order": "none"}, "notes_on_the_results": {"notes": ["By Löwdin's projections, O1's p orbital along the axis of Vzz holds 1.68 electrons, and the two across it 1.65 each on average; O2's p orbital along the axis of Vzz holds 1.68 electrons, and the two across it 1.65 each on average. These counts move charge from anions to cations, so they compare only between sites with like neighbours, and to about 0.03 electron. In our tests an imbalance of under 0.2 electron followed the gradient poorly.", "At Ba and Ta, a coarser mesh of k-points may change the gradient by up to a quarter, or by 0.04 × 10²¹ V/m² where it is small.", "The remaining notes are on the crystal's structure and ground state.", "Another structure of this formula, one from Alexandria in space group I4/mmm too but 26% smaller in volume, lies 72 meV per atom below the crystal."]}, "run_times": {"this_property": ["r²SCAN+rVV10 single point with electric field gradients, 2 runs (7 atoms): 11 s (1,600 k-points) and 13 s (2,700 k-points) on 16 vCPUs (AMD EPYC).", "r²SCAN+rVV10 single point (7 atoms, 675 k-points): 19 s on 4 vCPUs (AMD EPYC).", "Together these used 7.7 vCPU-minutes."]}}